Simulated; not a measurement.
{"formula": "Nb2W6Mo3", "space_group": "C2/m", "property": "orbital make-up of the electronic states", "method": {"name": "r²SCAN, with Löwdin's projections of the states", "program": "our DFT code", "known_error": "In our tests on 61 crystals, our DFT code and VASP agreed within 0.05 eV on a centre and 1 point on a share nine times in ten, but another choice of orbitals often changes a share by 10 to 60% of itself, and typically moves a centre by 0.1 eV, or by 0.3 for an early metal's d and 0.7 for a metal's p."}, "notes": ["Our DFT code projects the states on free atoms' orbitals, made orthogonal by Löwdin's method, and our own script averages over energy, so counts and shares are approximate.", "A shell's centre is the mean energy of the middle 80% of its filled states, over all its element's atoms, and its marks are the means around their 10% and 90% points. Its count includes its share of the bonds, so a formally empty shell has one too.", "Energies are from the Fermi level, and states are counted down to −17 eV. A shell may have gaps between its marks, so its centre is a mean and needn't be a level. Weight in a distant band can pull a mark far out, and the centre too.", "Densities of states are of both spins, and are converged to about 5%, except beside narrow peaks and in dips. Those at the Fermi level are averaged over about 0.1 eV, so beside a steep edge they take in its tail.", "The rest of the states lies in shells that aren't named, such as most elements' outer s, or in no orbital, as between the atoms. Most metals' empty p shells aren't projected on, so their neighbours' counts and shares take in part of that weight.", "These states are calculated without spin–orbit coupling, which would split W 5d."], "values": {"filled_shells": {"Nb 4d": {"electrons_per_atom": 4.3, "centre_eV": -2.31, "lower_mark_eV": -4.4, "upper_mark_eV": -0.7}, "W 5d": {"electrons_per_atom": 4.9, "centre_eV": -2.92, "lower_mark_eV": -5.0, "upper_mark_eV": -1.1}, "Mo 4d": {"electrons_per_atom": 5.2, "centre_eV": -2.8, "lower_mark_eV": -5.0, "upper_mark_eV": -1.1}}, "states_at_the_fermi_level_per_eV_per_atom": 0.45, "mean_states_per_eV_per_atom_in_ranges_from_the_fermi_level": {"−1.5 to 0 eV": 0.75, "−0.3 to 0 eV": 0.43, "0 to 0.3 eV": 0.44, "0 to 1.5 eV": 0.65}, "shares_at_the_fermi_level_percent": {"W 5d": 43, "Mo 4d": 23, "Nb 4d": 17, "the rest": 17}, "states_at_the_fermi_level_per_eV_per_atom_of_its_element": {"Nb 4d": 0.41, "W 5d": 0.35, "Mo 4d": 0.38}}, "structure": {"cell": {"a": 28.728, "b": 4.496, "c": 2.756, "beta": 93.75}, "sites": [["Nb", "4i", 0.4533, 0, 0.6453], ["W", "4i", 0.0932, 0, 0.7257], ["W", "4i", 0.2725, 0, 0.1851], ["W", "4i", 0.362, 0, 0.913], ["Mo", "2a", 0, 0, 0], ["Mo", "4i", 0.183, 0, 0.4546]], "relaxed_in": "r²SCAN", "starting_structure": "a calculated one from the Alexandria database"}, "ground_state": {"method": "r²SCAN", "program": "our DFT code", "energy_above_hull_meV_per_atom": 35, "magnetic_order": "none"}, "notes_on_the_results": {"notes": ["Within 1.5 eV of the Fermi level the density of states, per eV and atom and averaged over about 0.1 eV, is highest (1.38) at the lower end of that range. Within 1.5 eV of the Fermi level it is lowest (0.43) at −0.05 eV."]}, "run_times": {"this_property": ["Our DFT code, r²SCAN single point with density of states (11 atoms, 832 k-points, 5,400-point k-mesh for the density of states): 2.3 min on 16 vCPUs (AMD EPYC)."]}}